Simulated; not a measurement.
{"subject": "cubic ZnS with In on 6.25% of the Zn sites (1.6×10²¹ cm⁻³)", "series": ["Dopants on 6.25% of the Zn sites of cubic ZnS (1.6×10²¹ cm⁻³)", "In on Zn in cubic ZnS"], "host": {"name": "cubic ZnS", "space_group": "F-43m", "conventional_vectors_ang": {"a": [5.39, 0.0, 0.0], "b": [0.0, 5.39, 0.0], "c": [0.0, 0.0, 5.39]}, "about": "Its lattice was relaxed beforehand in our DFT code, with r²SCAN.", "conduction_edge_at": "Γ", "valence_edge_at": "Γ"}, "cell": {"about": "One neutral dopant in a periodic cell with the undoped lattice, so the dopants form an ordered array, all of them substitutional, with no pairs, clusters or compensating defects. It doesn't show whether so much can be dissolved, or how much of it would be active in a real sample. In particular, one neutral dopant can't form a negative DX centre by taking another's electron.", "formula": "Zn15S16In", "nearest_dopants_apart_ang": 9.3, "vectors_ang": [[-5.39, 5.39, 5.39], [5.39, -5.39, 5.39], [5.39, 5.39, -5.39]]}, "structure": {"method": "r²SCAN in VASP 6.6.1 (our patched build), on a k-mesh of 3×3×3, through Γ, with our own optimiser. PBEsol first relaxed 6 starts with no symmetry in a cell of 64 atoms: the dopant on its site, with its neighbours moved out or in, with a bond broken in either of two ways, and shaken. r²SCAN then relaxed the lowest few there, each with the symmetry that it nearly had, and the best once more with no symmetry and a bond stretched. The lowest, and up to three others that might be lower at this concentration, were then relaxed in this cell. A form with less symmetry is taken only if it's lower by about 0.03 eV. In r²SCAN, a dopant whose valence differs from the replaced atom's began with a moment, and unless one is given lost it, or was lower without it. A hybrid's own relaxation, which wasn't run, might trap a carrier that this leaves free.", "site": "Zn site, beside 4 S", "point_group": "-43m", "keeps_the_site's_symmetry": true, "dopant's_move_ang": 0.0, "bonds_ang": ["S 2.599", "S 2.599", "S 2.599", "S 2.599"], "moment_bohr_magnetons": 0.93, "the_replaced_atom's_bonds_ang": ["S 2.334", "S 2.334", "S 2.334", "S 2.334"], "atoms_near_the_dopant_ang": ["In 0.000 0.000 0.000", "S 1.500 -1.500 -1.500", "S -1.500 -1.500 1.500", "S -1.500 1.500 -1.500", "S 1.500 1.500 1.500", "Zn 0.006 -2.740 2.740", "Zn 0.006 2.740 -2.740", "Zn -2.740 0.006 2.740", "Zn 2.740 2.740 -0.006", "Zn 2.740 -0.006 2.740", "Zn -2.740 2.740 0.006", "Zn -0.006 2.740 2.740", "Zn -0.006 -2.740 -2.740", "Zn 2.740 0.006 -2.740", "Zn 2.740 -2.740 0.006", "Zn -2.740 -0.006 -2.740", "Zn -2.740 -2.740 -0.006"]}, "lattice_strain": {"method": "r²SCAN in VASP 6.6.1 (our patched build): the doped cell's stress, less the undoped cell's and corrected for the plane waves' cutoff and the forces left on its atoms, over the host's stiffness. This is the strain that would free the cell, to first order, averaged over the dopant's orientations. It includes the free carriers' own effect. The bands below are at the undoped lattice, and the gap's further change is the undoped host's under this strain, in r²SCAN.", "known_error": "Against measured lattices, for 17 dopants in Si, Ge, diamond, GaAs, GaSb and two oxides, the median error in the strain over the dopants' density was 0.25 Å³, or 9%, with every sign right, which passed our check. In those oxides, Nb's in SrTiO₃ was 1% too large, and Sn's in In₂O₃ 37% too small. It has no layered host.", "mean_linear_strain_percent": 0.975, "linear_strain_over_the_dopants'_density_ang3": 6.11, "gap's_further_change_eV": -0.135}, "bands": {"method": "Each method is a self-consistent run in VASP 6.6.1 (our patched build) on the structure above, with a Gaussian smearing of 0.08 eV and no spin–orbit coupling. Our own script unfolds its orbitals by projecting them on the host's Bloch states. A doped cell's band edge is where most of the weight of the host's edge state has gone, so the dopant's own states may lie in the gap beyond it. Where the dopant splits degenerate states, an edge or valley is the mean of those that fold onto one k-point of the cell. Changes are from the same cell with no dopant, and an edge's own shift is against the mean potential at the cores of the host's atoms beyond the dopant's neighbours. A share on an atom is that of the weight within all the atoms' spheres. Carriers count as free where over half of their orbital (or 35%, if that gives a whole number of them) lies on the host's few states nearest the edge, or nearly all on its nearest dozen, and the edge itself holds some. Two filled orbitals that share one such state evenly count as one. The plane waves reach 430 eV, with the PAW files In_d_GW, S_GW and Zn_GW. Levels are from the doped cell's valence edge, and their ranges are over the k-points that were run. The dopant's own are the states with over a quarter of their weight on it, within the energies that were looked at. For these levels, an edge that isn't well defined is taken as the undoped cell's, aligned by the potential at the cores, or, in a cell with no free carriers or partly filled band, as its lowest empty level, if that is higher.", "known_error": "Which of a dopant's carriers are bound, and its own levels, weren't checked against measurements, and one dopant in a cell can't be a mixture of charge states. Mo on 6.25% of In₂O₃'s In sites has no free electrons here in HSE06, though measured Mo-doped films have 2 to 5×10²⁰ cm⁻³. In our tests on F in ZnO and Al in Si, a cutoff of 620 eV with finer grids moved the meta-GGAs' change of gap, Fermi level and mass by at most 1%. For Al in 54 atoms of Si, a finer k-mesh moved HSE06's by 3%, 1% and under 1%. The array's shape matters. For 147 dopants in two shapes of cell, scaled to one concentration, r²SCAN's change of gap differed by a median of 0.012 eV (28% of it), and for one in ten by over 0.04 eV, or more than its own size.", "HSE06, a screened hybrid": {"k_mesh": "2×2×2, shifted off Γ", "spin": "It was started with a moment, and the array's moments are all parallel. An edge's level is the two spins' mean.", "outcome": "It gives no free carriers.", "moment_bohr_magnetons": {"cell": 1.0, "in_the_dopant's_sphere": 0.34, "in_its_neighbours'": 0.38}, "undoped_gap_eV": 3.355, "conduction_edge": {"note": "It isn't well defined, since the dopant spreads its weight over levels that lie well apart.", "split_in_the_majority_spin_between": [{"shift_eV": -0.882, "weight_percent": 58}, {"shift_eV": 0.591, "weight_percent": 41}]}, "valence_edge": {"shift_eV": 0.012, "weight_kept_percent": 96, "on_the_dopant_percent": 0.8, "minority_spin_over_majority_eV": 0.041}, "gap_between_the_cell's_filled_and_empty_bands_at_the_k_points_run_eV": 0.235, "impurity_bands_in_the_gap": [{"spin": "majority", "range_at_its_few_k_points_eV": [2.46, 2.87], "on_the_dopant_percent": 43, "on_its_neighbours_percent": 45, "can_hold_electrons": 1}], "dopant's_own_levels": [{"shell": "s", "spin": "majority", "range_at_its_few_k_points_eV": [2.75, 2.87], "on_the_dopant_percent": 43}, {"shell": "s", "spin": "minority", "range_at_its_few_k_points_eV": [3.73, 3.83], "on_the_dopant_percent": 42}], "energies_looked_at_eV": [-1.1, 6.8], "notes": ["Its k-mesh is too coarse to give a wide band's mean level or filling, and may part one such band into several entries."]}, "r²SCAN, a meta-GGA": {"k_mesh": "6×6×6, shifted off Γ", "spin": "It was started with a moment, and the array's moments are all parallel. An edge's level is the two spins' mean.", "outcome": "The dopant mixes so strongly with the host's conduction band that its electrons are neither clearly free nor clearly bound, so they are given no number, Fermi level or mass.", "moment_bohr_magnetons": {"cell": 0.94, "in_the_dopant's_sphere": 0.31, "in_its_neighbours'": 0.37}, "undoped_gap_eV": 2.704, "conduction_edge": {"note": "It isn't well defined, since the dopant spreads its weight over levels that lie well apart.", "split_in_the_majority_spin_between": [{"shift_eV": -0.535, "weight_percent": 69}, {"shift_eV": 0.615, "weight_percent": 30}]}, "valence_edge": {"shift_eV": 0.009, "weight_kept_percent": 96, "on_the_dopant_percent": 0.7, "minority_spin_over_majority_eV": 0.03}, "gap_between_the_cell's_filled_and_empty_bands_at_the_k_points_run_eV": -0.176, "impurity_bands_in_the_gap": [{"spin": "majority", "mean_eV": 2.57, "range_eV": [2.16, 2.63], "filled_percent": 97, "on_the_dopant_percent": 44, "on_its_neighbours_percent": 43, "can_hold_electrons": 1}], "dopant's_own_levels": [{"shell": "s", "lies": "in the gap", "spin": "majority", "mean_eV": 2.58, "range_eV": [2.28, 2.63], "filled_percent": 97, "on_the_dopant_percent": 44}, {"shell": "s", "lies": "in the conduction band", "spin": "minority", "mean_eV": 3.09, "range_eV": [2.81, 3.15], "filled_percent": 0, "on_the_dopant_percent": 45}], "energies_looked_at_eV": [-1.0, 6.2], "notes": ["The cell's own gap is negative, as its filled and empty bands overlap."]}, "TASK, a meta-GGA made for band gaps": {"k_mesh": "6×6×6, shifted off Γ", "spin": "It was started with a moment, and the array's moments are all parallel. An edge's level is the two spins' mean.", "outcome": "It gives no free carriers.", "moment_bohr_magnetons": {"cell": 1.0, "in_the_dopant's_sphere": 0.21, "in_its_neighbours'": 0.36}, "undoped_gap_eV": 3.814, "conduction_edge": {"note": "It isn't well defined, since the dopant spreads its weight over levels that lie well apart.", "split_in_the_majority_spin_between": [{"shift_eV": -1.18, "weight_percent": 38}, {"shift_eV": 0.321, "weight_percent": 60}]}, "valence_edge": {"shift_eV": 0.026, "weight_kept_percent": 96, "on_the_dopant_percent": 0.7, "minority_spin_over_majority_eV": 0.032}, "gap_between_the_cell's_filled_and_empty_bands_at_the_k_points_run_eV": 0.561, "conduction_band_at_the_level_that_one_electron_for_each_dopant_would_reach": {"slope_over_the_undoped_band's": 0.97, "at_each_pair_of_k_points": [0.91, 0.95, 0.98, 0.99], "with_only_the_seven_nearest_put_down_to_the_array": 0.93, "with_the_array's_own_slowing": 0.77, "weight_kept_percent": 74, "on_the_dopant_percent": 1.4, "mostly_in_its_shell": "s", "on_the_replaced_atom_when_undoped_percent": 3.0}, "impurity_bands_in_the_gap": [{"spin": "majority", "mean_eV": 2.8, "range_eV": [2.61, 2.84], "filled_percent": 100, "on_the_dopant_percent": 37, "on_its_neighbours_percent": 53, "can_hold_electrons": 1}], "dopant's_own_levels": [{"shell": "s", "lies": "in the gap", "spin": "majority", "mean_eV": 2.8, "range_eV": [2.67, 2.84], "filled_percent": 100, "on_the_dopant_percent": 37}, {"shell": "s", "lies": "in the gap", "spin": "minority", "mean_eV": 3.76, "range_eV": [3.5, 3.81], "filled_percent": 0, "on_the_dopant_percent": 49}], "energies_looked_at_eV": [-1.1, 7.2]}, "LAK, a meta-GGA made for gaps and bonding": {"k_mesh": "6×6×6, shifted off Γ", "spin": "It was started with a moment, and the array's moments are all parallel. An edge's level is the two spins' mean.", "outcome": "It gives no free carriers.", "moment_bohr_magnetons": {"cell": 1.0, "in_the_dopant's_sphere": 0.3, "in_its_neighbours'": 0.4}, "undoped_gap_eV": 3.19, "conduction_edge": {"note": "It isn't well defined, since the dopant spreads its weight over levels that lie well apart.", "split_in_the_majority_spin_between": [{"shift_eV": -0.794, "weight_percent": 54}, {"shift_eV": 0.483, "weight_percent": 44}]}, "valence_edge": {"shift_eV": 0.012, "weight_kept_percent": 96, "on_the_dopant_percent": 0.7, "minority_spin_over_majority_eV": 0.03}, "gap_between_the_cell's_filled_and_empty_bands_at_the_k_points_run_eV": 0.225, "impurity_bands_in_the_gap": [{"spin": "majority", "mean_eV": 2.68, "range_eV": [2.38, 2.72], "filled_percent": 100, "on_the_dopant_percent": 43, "on_its_neighbours_percent": 46, "can_hold_electrons": 1}], "dopant's_own_levels": [{"shell": "s", "lies": "in the gap", "spin": "majority", "mean_eV": 2.68, "range_eV": [2.47, 2.72], "filled_percent": 100, "on_the_dopant_percent": 43}, {"shell": "s", "lies": "in the conduction band", "spin": "minority", "mean_eV": 3.5, "range_eV": [3.08, 3.57], "filled_percent": 0, "on_the_dopant_percent": 45}], "energies_looked_at_eV": [-1.0, 6.7]}, "agreement": "The methods that give one agree on the number of free carriers."}, "run_times": ["PBEsol relaxation of a doped cell in VASP, 6 runs (64 atoms): 332 to 771 s each on 8 vCPUs (AMD EPYC, Intel Xeon).", "r²SCAN relaxation of a doped cell in VASP, 2 runs (64 atoms): 1,300 to 9,231 s each on 32 vCPUs (AMD EPYC, Intel Xeon).", "r²SCAN relaxation of a doped cell in VASP (32 atoms): 1,219 s on 16 vCPUs (AMD EPYC).", "r²SCAN stress of the doped cell in VASP (32 atoms): 1,268 s on 16 vCPUs (Intel Xeon).", "r²SCAN stress of the undoped cell in VASP (32 atoms): 962 s on 16 vCPUs (AMD EPYC).", "r²SCAN bands of the doped cell in VASP (32 atoms): 824 s on 32 vCPUs (AMD EPYC).", "r²SCAN bands of the undoped cell in VASP (32 atoms): 438 s on 32 vCPUs (AMD EPYC).", "TASK bands of the doped cell in VASP (32 atoms): 892 s on 32 vCPUs (Intel Xeon).", "TASK bands of the undoped cell in VASP (32 atoms): 511 s on 16 vCPUs (AMD EPYC).", "LAK bands of the doped cell in VASP (32 atoms): 819 s on 32 vCPUs (Intel Xeon).", "LAK bands of the undoped cell in VASP (32 atoms): 673 s on 16 vCPUs (AMD EPYC).", "HSE06 bands of the doped cell in VASP (32 atoms): 2,442 s on 32 vCPUs (AMD EPYC).", "HSE06 bands of the undoped cell in VASP (32 atoms): 1,135 s on 32 vCPUs (AMD EPYC)."]}